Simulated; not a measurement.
{"formula": "Y2CoPtAl4", "space_group": "Amm2", "property": "relaxed structure and formation energy", "method": {"name": "r²SCAN", "program": "dft", "known_error": "On alloys and other crystals with few anions or none in our tests, it missed measured formation enthalpies by 0.05 eV per atom and volumes by 1.5% on average. Its competing phases and elements may have used any of our builds. Put on one zero, their energies agreed within 0.13 meV per atom in nine of ten, but about one magnetic run in fifty ended in another state."}, "notes": ["A learned potential took the relaxation's first steps, and DFT finished it. No distortion of lower symmetry was looked for, except any that an order of spins or orbitals brings, so the crystal may be unstable against one.", "The values with spin–orbit coupling rest on a further run, with no atom moved. All the others leave it out.", "The hull is built from a list of measured and predicted phases of these elements, in the same method. Most of those were relaxed by a learned potential and then loosely by DFT, which in a few left the potential's cell as it was.", "In our tests the cohesive energies of 22 transition metals missed by 0.4 eV per atom on average, and a compound carries its elements' errors in proportion.", "The states at the Fermi level are averaged over about 0.1 eV.", "A label such as Y1 counts that element's sites, in the structure's order.", "Our list of phases has no other structure of this formula, so none was compared.", "r²SCAN puts the magnetic metals Cr, Fe and Co too low in energy beside many of their compounds, so one that has been made can seem unstable, most of all where that element is among its competing phases. In our tests, the formation energies of CoSb, Co₂P, Zr₂Co, HfCo₂, FeGe, FeSi and Cr₃Si lay about 0.1 to 0.2 eV per atom above measured ones, but those of Pt's alloys with Cr or Fe (CrPt₃, FePt, FePt₃ and Fe₃Pt) lay about as far below."], "values": {"formation_energy_eV_per_atom": -0.775, "energy_above_hull_meV_per_atom": 45, "cohesive_energy_eV_per_atom": 4.9, "band_gap_eV": 0.0, "states_at_fermi_level_per_eV_per_atom": 0.59, "unenhanced_sommerfeld_coefficient_mJ_per_K2_per_mol_of_atoms": 1.39, "density_g_per_cm3": 6.06, "volume_Å3_per_atom": 18.5, "magnetic_order": "none", "formation_energy_with_spin_orbit_eV_per_atom": -0.774, "band_gap_with_spin_orbit_eV": 0.0, "states_at_fermi_level_with_spin_orbit_per_eV_per_atom": 0.58, "dimensions_of_bonding": 3, "is_polar": true, "nearest_neighbours_Å": {"Co–Al": 2.43, "Pt–Al": 2.55, "Y–Co": 2.8, "Y–Pt": 2.88}, "neighbours": {"Y1": "3 Co (1 at 2.80 and 2 at 3.12 Å), 10 Al (4 at 3.09, 2 at 3.19 and 4 at 3.30 Å) and 2 Y at 3.72 Å", "Y2": "3 Pt (1 at 2.88 and 2 at 3.06 Å), 10 Al (4 at 3.17, 2 at 3.18 and 4 at 3.41 Å) and 2 Y at 3.72 Å", "Co": "6 Al (2 at 2.43 and 4 at 2.49 Å) and 3 Y (1 at 2.80 and 2 at 3.12 Å)", "Pt": "6 Al (2 at 2.55 and 4 at 2.57 Å) and 3 Y (1 at 2.88 and 2 at 3.06 Å)", "Al1": "2 Co at 2.49 Å, 1 Pt at 2.55 Å, 3 Al (1 at 2.60 and 2 at 2.86 Å) and 5 Y (2 at 3.17, 1 at 3.19 and 2 at 3.30 Å)", "Al2": "1 Co at 2.43 Å, 2 Pt at 2.57 Å, 3 Al (2 at 2.86 and 1 at 2.88 Å) and 5 Y (2 at 3.09, 1 at 3.18 and 2 at 3.41 Å) [1 more Al at 3.39 Å]"}, "lowest_mixture_of_other_formulas": [{"formula": "Y3PtAl5", "space_group": "P-62m", "share_of_atoms": 0.562, "formation_energy_eV_per_atom": -0.804, "structure_is_by_analogy": true}, {"formula": "CoAl", "space_group": "Pm-3m", "share_of_atoms": 0.25, "formation_energy_eV_per_atom": -0.537, "structure_is_from": "the Materials Project"}, {"formula": "YPtAl", "space_group": "Pnma", "share_of_atoms": 0.188, "formation_energy_eV_per_atom": -1.241, "structure_is_from": "the Materials Project"}], "energy_above_that_mixture_meV_per_atom": 45}, "structure": {"cell": {"a": 7.009, "b": 4.1, "c": 10.301}, "sites": [["Y", "2a", 0, 0, 0], ["Y", "2b", 0.5, 0, 0.1218], ["Co", "2a", 0, 0, 0.2716], ["Pt", "2b", 0.5, 0, 0.8422], ["Al", "4c", 0.1858, 0, 0.7176], ["Al", "4c", 0.2942, 0, 0.3973]], "relaxed_in": "r²SCAN", "before_relaxation": {"source": "a calculated one from the Open Quantum Materials Database", "space_group": "Amm2", "cell": {"a": 7.061, "b": 4.11, "c": 10.284}, "sites": [["Y", "2a", 0, 0, 0], ["Y", "2b", 0.5, 0, 0.1226], ["Co", "2a", 0, 0, 0.2742], ["Pt", "2b", 0.5, 0, 0.8416], ["Al", "4c", 0.1865, 0, 0.7156], ["Al", "4c", 0.2942, 0, 0.4014]]}}, "notes_on_the_results": {"notes": ["The formation energy is relative to hcp Y (ferromagnetic in r²SCAN, unlike the real metal; the moments lower that metal by about 40 meV per Y atom), ferromagnetic fcc Co (lower in r²SCAN than its usual form), fcc Pt and fcc Al.", "No lower state came from starting with parallel or opposed spins. The first, coarse run had moments, which died in the relaxation."]}, "run_times": {"relaxation_and_ground_state": ["The learned potential PET-OMat, first guess at the structure, which DFT may not use (8 atoms): 9 s on 4 vCPUs (Intel Xeon).", "r²SCAN single point, 8 runs (8 atoms): from 11 s (300 k-points, light settings) to 29 s (240 k-points, spin-polarised, light settings) on 4 vCPUs (AMD EPYC), summing to 2.7 min.", "r²SCAN single point, 4 runs (16 atoms, spin-polarised, light settings): from 20 s to 23 s (both of those: 120 k-points) on 16 vCPUs (AMD EPYC), summing to 86 s.", "r²SCAN relaxation, 3 runs (8 atoms): from 17 s (600 k-points, 5 steps) to 24 s (300 k-points, spin-polarised, 6 steps) on 16 vCPUs (AMD EPYC), summing to 61 s.", "r²SCAN single point with band energies (8 atoms, 288 k-points, bands at 244 k-points): 11 s on 16 vCPUs (AMD EPYC).", "r²SCAN single point with density of states (8 atoms, 144 k-points, 1,152-point k-mesh for the density of states): 10 s on 16 vCPUs (AMD EPYC).", "r²SCAN+SOC single point with density of states (8 atoms, 144 k-points, 1,152-point k-mesh for the density of states): 17 s on 16 vCPUs (AMD EPYC).", "Together these used 61 vCPU-minutes."]}}